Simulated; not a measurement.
{"formula": "Ru2Rh5Pt2", "space_group": "P-1", "property": "Mössbauer parameters", "of": {"nucleus": "99Ru"}, "method": {"name": "r²SCAN", "program": "dft", "known_error": "In our tests its isomer shifts missed 11 measured ones by 0.06 mm/s on average, of a range of 1.9."}, "notes": ["The parameters are for atoms at rest. Velocities are for the γ ray of 89.4 keV. The coupling is eQVzz, for the excited level's tabulated quadrupole moment Q of +231 mb (Stone, IAEA, INDC(NDS)-0833, 2021).", "The isomer shift is against Ru metal, from the density at the nucleus by a straight line that is fitted to the measured shifts of 11 sites. Four of those are complex ions, which we calculated in salts of our own choice. We haven't compared this nucleus's calculated couplings with measured ones.", "Spin–orbit coupling is left out, which can move the gradients at and beside Pt. In our tests it moved some heavy elements' by next to nothing, and Bi's in Bi₂Se₃ by over half."], "structure": {"cell": {"a": 4.678, "b": 4.689, "c": 6.059, "alpha": 74.9, "beta": 82.55, "gamma": 80.36}, "sites": [["Ru", "2i", 0.4462, 0.2248, 0.1096], ["Rh", "1a", 0, 0, 0], ["Rh", "2i", 0.1126, 0.56, 0.7855], ["Rh", "2i", 0.2266, 0.1054, 0.5563], ["Pt", "2i", 0.3298, 0.6678, 0.3305]], "relaxed_in": "r²SCAN", "starting_structure": "a calculated one from the Alexandria database"}, "values": {"sites": {"Ru": {"isomer_shift_mm_per_s": -0.13, "quadrupole_coupling_mm_per_s": 0.12, "Vzz_1e21_V_per_m2": 1.49, "asymmetry": 0.68, "Vzz_axis": "at 42° to its shortest bond (to Rh)"}}}, "ground_state": {"method": "r²SCAN", "program": "dft", "energy_above_hull_meV_per_atom": 24, "magnetic_order": "none"}, "notes_on_the_results": {"notes": ["By Löwdin's projections, Ru's d orbitals hold 7.17 electrons, and dxy + dx²−y² − (dxz + dyz)/2 − dz² is +0.02, with z along the axis of Vzz. These counts move charge from anions to cations, so they compare only between sites with like neighbours, and to about 0.03 electron. A positive imbalance makes Vzz more positive, but uneven p orbitals, which aren't counted, often outweigh it."]}, "run_times": {"this_property": ["r²SCAN single point with electric field gradients, 2 runs (9 atoms): 49 s (1,568 k-points) and 97 s (3,528 k-points) on 16 vCPUs (AMD EPYC).", "r²SCAN single point (9 atoms, 756 k-points): 38 s on 16 vCPUs (AMD EPYC).", "Together these used 49 vCPU-minutes."]}}